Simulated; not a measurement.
{"formula": "ZnInGaSe4", "space_group": "I-4", "property": "surface energy and band edges", "of": {"face": "(1 0 1)", "terminations": ["Se, with Zn at 0.77 Å beneath it as cut", "Se, with Ga at 0.73 Å beneath it as cut"]}, "method": {"name": "r²SCAN+rVV10 on a slab", "program": "dft"}, "notes": ["The cut breaks 2.8 Ga–Se (2.42 Å) and 2.8 Zn–Se (2.47 Å) bonds per nm², for the two new faces together.", "The slab's two sides differ, so its energy and stress are their means, and any pair of numbers is in the order of the terminations.", "The slab is bare and stoichiometric. A learned potential (PET-OMat) chose its cut.", "The remaining notes are on the crystal's structure and ground state.", "The gap in r²SCAN+rVV10 is typically 20 to 30% too narrow, by our tests."], "caution": "Some of these results are doubtful; see the notes after them.", "values": {"mean_surface_energy_J_per_m2": null, "ionisation_energy_eV": null, "electron_affinity_eV": null}, "structure": {"cell": {"a": 5.556, "c": 11.401}, "sites": [["Zn", "2a", 0, 0, 0], ["In", "2c", 0, 0.5, 0.25], ["Ga", "2b", 0, 0, 0.5], ["Se", "8g", 0.2193, 0.2733, 0.6261]], "relaxed_in": "r²SCAN+rVV10", "starting_structure": "a calculated one, made by putting other elements into a structure from the Materials Project or the Crystallography Open Database and relaxing it with the learned potential PET-OMat", "slab": {"atoms": 35, "thickness_A": 25.0, "surface_cell": {"a": 5.56, "b": 6.92, "gamma": 113.7}}}, "ground_state": {"method": "r²SCAN+rVV10", "program": "dft", "energy_above_hull_meV_per_atom": 3, "magnetic_order": "none"}, "notes_on_the_results": {"notes": ["As cut, the slab has an electric field inside, from a polar cut or from charge that passes between its sides, and it wasn't relaxed. Another termination of this face needn't have one. Such a field tilts a slab's levels, and makes its energy depend on its thickness. So its figures are unreliable, and none is given as a value."], "on_the_method": {"known_error": "None applies, since it gives no value."}}, "run_times": {"this_property": ["The learned potential PET-OMat, first guess at the structure, which DFT may not use (7 atoms): 10 s on 4 vCPUs (AMD EPYC).", "The learned potential PET-OMat, screening and relaxations of candidate slabs, 4 runs (at most 128 atoms): from 46 s (1 face) to 5.1 min (14 faces) on 16 vCPUs, summing to 8.6 min.", "r²SCAN+rVV10 single point, 24 runs: from 8 s (14 atoms, 42 k-points) to 2.9 min (56 atoms, 50 k-points, cell with vacuum) on 16 vCPUs (AMD EPYC), summing to 23 min.", "r²SCAN+rVV10 single point, 8 runs: from 8 s (7 atoms, 63 k-points) to 1.7 min (7 atoms, 1,088 k-points) on 4 vCPUs, summing to 4.1 min.", "r²SCAN+rVV10 relaxation in a fixed cell, 8 runs (6 k-points, cell with vacuum): from 30 s (28 atoms, 5 steps) to 3.3 min (84 atoms, 6 steps) on 16 vCPUs (AMD EPYC), summing to 13 min.", "r²SCAN+rVV10 single point with band energies, 4 runs (cell with vacuum): from 2.1 min (56 atoms, 8 k-points, bands at 22 k-points) to 4.7 min (84 atoms, 6 k-points, bands at 17 k-points) on 16 vCPUs, summing to 13 min.", "r²SCAN+rVV10 single point with band energies (7 atoms, 4×4×4 k-mesh, bands at 1 k-point): 7 s on 4 vCPUs (AMD EPYC).", "HSE06 single point (7 atoms, 4×4×4 k-mesh): 20 s on 16 vCPUs (AMD EPYC).", "HSE06 single point, 4 runs (cell with vacuum): from 88 s (28 atoms, 6 k-points) to 3.1 min (56 atoms, 4 k-points) on 16 vCPUs (AMD EPYC), summing to 8.8 min.", "Together these used 18 vCPU-hours.", "These runs were for 7 cuts of its faces together."]}}